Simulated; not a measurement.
{"formula": "V14WAl", "space_group": "Cmmm", "property": "magnetic moments under pressure", "method": {"name": "r²SCAN, from cells of slightly less and more volume with the shape and atoms relaxed, at 0 K", "program": "dft", "known_error": "In our tests of r²SCAN on three strongly magnetic metals, the net moment's fall with pressure was within 12% of the measured one in two of them, but three times too small in YFe₂, and in 29 crystals whose d ln m/d ln V was 1 or more, another meta-GGA found no magnetic order in half, and typically differed by a factor of two in the rest."}, "notes": ["The values leave out spin–orbit coupling."], "caution": "The crystal's structure or ground state is in some doubt; see the notes after the results.", "values": {"log_moment_slope_with_log_volume": 9.81, "hydrostatic_bulk_modulus_GPa": 147}, "structure": {"cell": {"a": 6.025, "b": 8.682, "c": 8.371}, "sites": [["V", "2a", 0, 0, 0], ["V", "2b", 0.5, 0, 0], ["V", "4e", 0.25, 0.25, 0], ["V", "4f", 0.25, 0.25, 0.5], ["V", "8n", 0, 0.2447, 0.248], ["V", "8o", 0.259, 0, 0.2416], ["W", "2c", 0.5, 0, 0.5], ["Al", "2d", 0, 0, 0.5]], "relaxed_in": "r²SCAN", "starting_structure": "a calculated one from the Alexandria database"}, "ground_state": {"method": "r²SCAN", "program": "dft", "energy_above_hull_meV_per_atom": 26, "magnetic_order": "antiferromagnetic"}, "notes_on_the_results": {"notes": ["With 2% less and more volume (steps of 0.02 in ln V), and the shape and atoms relaxed, in the same magnetic order, the pressure changes by +2.99 and −2.88 GPa, which is a bulk modulus of 147 GPa. Each 1% of volume changes a by 0.35%, b by 0.29% and c by 0.37%.", "The integral of the spin density's size, which is 0.62 μB per atom, changes by −21.86% when squeezed and by +17.37% when stretched, so d ln m/d ln V is 9.81.", "The remaining notes are on the crystal's structure and ground state.", "DFT often gives a metal weak moments that the real one lacks, so this one's may not be real.", "In its magnetic order, a distortion strains the crystal by up to 0.4% and shifts atoms by up to 0.04 Å, which is averaged out in the structure that is given."]}, "run_times": {"this_property": ["r²SCAN relaxation in a fixed cell, 11 runs (32 atoms, 192 k-points, spin-polarised): from 5.0 min (4 steps) to 15 min (5 steps) on 16 vCPUs, summing to 1.7 h."]}}